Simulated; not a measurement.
{"formula": "MgPd4Au3", "space_group": "I4/mmm", "property": "surface energy and work function", "of": {"face": "(1 0 1)", "termination": "half a plane of Au, with Pd at 0.48 Å, Au at 0.97 Å, Pd at 1.47 Å and Mg at 1.95 Å beneath it as cut"}, "method": {"name": "r²SCAN on a slab", "program": "dft", "known_error": "In our r²SCAN tests, work functions were 0.2 eV too low on average and up to 0.7 (37 faces of 16 crystals), and five elements' mean surface energies within 21% of measurement; compounds' are untested."}, "notes": ["The surface stress is rough: in our test on one face of a metal, it went from 0.8 to 1.9 N/m with the mesh and the thickness.", "The cut leaves half of one plane on each side, and a face that ends in a whole plane can have very different values.", "The slab is bare and stoichiometric. A learned potential (PET-OMat) chose its cut and starting positions, from which r²SCAN relaxed it. A reconstruction may have been missed, and no other thickness was tried.", "The values leave out spin–orbit coupling."], "structure": {"cell": {"a": 4.035, "c": 15.687}, "sites": [["Mg", "2a", 0, 0, 0], ["Pd", "8g", 0, 0.5, 0.1224], ["Au", "2b", 0, 0, 0.5], ["Au", "4e", 0, 0, 0.2511]], "relaxed_in": "r²SCAN", "starting_structure": "a calculated one from the Alexandria database", "slab": {"atoms": 48, "thickness_A": 11.7, "surface_cell": {"a": 8.07, "b": 8.35, "gamma": 104.0}}}, "values": {"surface_energy_J_per_m2": 1.58, "work_function_eV": 5.0, "tensile_surface_stress_averaged_over_directions_N_per_m": 1.4, "outer_atoms_move_out_from_slab_middle_A": {"Au": -0.17}}, "ground_state": {"method": "r²SCAN", "program": "dft", "energy_above_hull_meV_per_atom": 11, "magnetic_order": "none"}, "notes_on_the_results": {"notes": ["The cut breaks 24.5 Pd–Au (2.78 to 2.85 Å), 12.2 Pd–Pd (2.85 Å), 6.1 Au–Au (2.85 Å), 6.1 Mg–Au (2.85 Å) and 6.1 Mg–Pd (2.78 Å) bonds per nm², for the two new faces together.", "Another cut of this face gives 1.55 J/m², as the mean of its two sides.", "Another cut of this face gives 1.54 J/m², as the mean of its two sides."]}, "run_times": {"this_property": ["The learned potential PET-OMat, first guess at the structure, which DFT may not use (8 atoms): 9 s on 4 vCPUs (AMD EPYC).", "The learned potential PET-OMat, screening and relaxations of candidate slabs, 3 runs (at most 112 atoms): from 39 s (1 face) to 2.5 min (14 faces) on 16 vCPUs, summing to 3.9 min.", "r²SCAN relaxation in a fixed cell, 5 runs (cell with vacuum): from 18 s (16 atoms, 81 k-points, 3 steps) to 3.7 min (48 atoms, 25 k-points, 4 steps) on 16 vCPUs (Intel Xeon), summing to 9.5 min.", "r²SCAN single point, 6 runs: from 1.7 min (8 atoms, 1,740 k-points) to 5.2 min (48 atoms, 49 k-points, cell with vacuum) on 16 vCPUs (Intel Xeon), summing to 16 min.", "r²SCAN single point, 3 runs: from 86 s (16 atoms, 196 k-points, cell with vacuum) to 3.2 min (8 atoms, 1,666 k-points) on 4 vCPUs (Intel Xeon), summing to 6.4 min.", "Together these used 8.3 vCPU-hours.", "These runs were for 5 cuts of its faces together."]}}